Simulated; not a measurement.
{"formula": "W3MoSe4S4", "space_group": "P3m1", "property": "Pockels effect", "method": {"name": "r²SCAN perturbation theory for χ⁽²⁾, the Raman tensors and the Born charges, and r²SCAN+rVV10 finite displacements for the vibrations at Γ, in a clamped cell at 0 K and at low optical frequency", "program": "The DFT code, with our own scripts for combining those by Veithen, Gonze and Ghosez's formula", "known_error": "In our tests on three crystals whose gaps in r²SCAN are under 1.5 eV, CdSe's r was 0.9 times the measured one, GaAs's 1.4 times, and CuCl's had the wrong sign."}, "notes": ["r is in Voigt's notation, with x along a and z along c. Symmetry gives the entries that aren't listed, and all change sign in the inverted crystal.", "Each largest value is over all polarisations of the light and directions of the field. The field's sense, which isn't given, is the one that makes r positive, and its parts' signs follow that.", "A field E changes the refractive index n by −n³rE/2.", "The values leave out spin–orbit coupling.", "The remaining notes are on the crystal's structure and ground state.", "With spin–orbit coupling a gap in r²SCAN+rVV10 is usually too narrow, so it needn't be nearer the real one than the gap without."], "caution": "The crystal's structure or ground state is in some doubt; see the notes after the results.", "values": {"largest_r_pm_per_V": 0.13, "largest_n3r_pm_per_V": 4.75, "largest_n3r_over_the_permittivity_along_the_field_pm_per_V": 0.36, "of_the_largest_r": {"light_polarised": "along c", "field": "along c", "electrons_part_pm_per_V": 0.13, "ions_part_pm_per_V": 0.0, "clamped_permittivity_along_the_field": 5.99, "vibrations_that_give_most": [{"frequency_cm-1": 247, "part_pm_per_V": 0.01, "kinetic_energy": "100% on Se"}, {"frequency_cm-1": 360, "part_pm_per_V": 0.01, "kinetic_energy": "62% on Mo and 38% on Se"}]}, "of_the_largest_n3r": {"light_polarised": "at θ = 86° from z and φ = 30° from x", "field": "at θ = 84° from z and φ = 30° from x", "refractive_index": 3.773, "r_pm_per_V": 0.09, "electrons_part_pm_per_V": 0.1, "ions_part_pm_per_V": -0.01, "vibrations_that_give_most": [{"frequency_cm-1": 293, "part_pm_per_V": -0.03, "kinetic_energy": "62% on Mo and 38% on Se"}, {"frequency_cm-1": 252, "part_pm_per_V": 0.02, "kinetic_energy": "54% on Se and 46% on W"}]}, "of_the_largest_n3r_over_the_permittivity": {"light_polarised": "at θ = 83° from z and φ = 29° from x", "field": "at θ = 43° from z and φ = 31° from x", "refractive_index": 3.75, "r_pm_per_V": 0.07, "electrons_part_pm_per_V": 0.07, "ions_part_pm_per_V": -0.01, "clamped_permittivity_along_the_field": 9.94, "vibrations_that_give_most": [{"frequency_cm-1": 293, "part_pm_per_V": -0.02, "kinetic_energy": "62% on Mo and 38% on Se"}, {"frequency_cm-1": 252, "part_pm_per_V": 0.02, "kinetic_energy": "54% on Se and 46% on W"}]}, "r_pm_per_V": {"r33": -0.13, "r22": 0.09, "r51": -0.02, "r13": -0.01}, "electrons_parts_pm_per_V": {"r33": -0.13, "r22": 0.09, "r51": -0.02, "r13": -0.01}, "ions_parts_pm_per_V": {"r33": 0.0, "r22": -0.01, "r51": 0.0, "r13": 0.0}, "refractive_indices_for_light_polarised": {"across c": 3.788, "along c": 2.442}}, "structure": {"cell": {"a": 3.232, "c": 25.643}, "sites": [["W", "1a", 0, 0, 0], ["W", "1a", 0, 0, 0.4918], ["W", "1b", "1/3", "2/3", 0.2501], ["Mo", "1b", "1/3", "2/3", 0.7416], ["Se", "1a", 0, 0, 0.6759], ["Se", "1a", 0, 0, 0.8072], ["Se", "1b", "1/3", "2/3", 0.0659], ["Se", "1b", "1/3", "2/3", 0.9341], ["S", "1a", 0, 0, 0.1899], ["S", "1a", 0, 0, 0.3102], ["S", "1b", "1/3", "2/3", 0.4316], ["S", "1b", "1/3", "2/3", 0.5519]], "relaxed_in": "r²SCAN+rVV10", "starting_structure": "a calculated one from the Alexandria database"}, "ground_state": {"method": "r²SCAN+rVV10", "program": "dft", "energy_above_hull_meV_per_atom": 14, "magnetic_order": "none"}, "notes_on_the_results": {"notes": ["The electrons' response keeps r²SCAN's own gap, which is about 1.2 eV on its k-mesh, though a mesh can miss the band edges. The cell is clamped, as above its acoustic resonances, so the part that a piezoelectric strain adds is left out.", "The remaining notes are on the crystal's structure and ground state.", "The crystal's relaxation moved far from the starting structure.", "At its size, the gap in r²SCAN+rVV10 is typically 20 to 40% too narrow, by our tests, and can be under half the real one."]}, "run_times": {"this_property": ["r²SCAN DFPT Raman tensors and χ⁽²⁾ with their ground state (12 atoms, 49 k-points, 392-point k-mesh for the density and further k-points of its own for the field's response): 7.9 min on 16 vCPUs (Intel Xeon).", "r²SCAN+rVV10 finite-difference Γ-point phonons with their ground state (12 atoms, 144 k-points): 2.3 min on 16 vCPUs (Intel Xeon).", "r²SCAN DFPT permittivity and Born charges with their ground state (12 atoms, 144 k-points, further k-points of its own for the field's response): 49 s on 16 vCPUs (Intel Xeon).", "Together these used 2.9 vCPU-hours."]}}